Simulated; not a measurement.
{"formula": "La10Si8O3", "space_group": "P6/mmm", "property": "electric field gradients and quadrupole couplings", "method": {"name": "r²SCAN", "program": "dft", "known_error": "In our tests on 74 crystals, 83 quadrupole couplings of various elements lay typically 10% from the measured ones, and within 25% four times in five, though small ones can be far off."}, "notes": ["The gradients are for atoms at rest. Vzz is the tensor's principal value of largest size. A coupling is the size of eQVzz/h, for the isotope's tabulated quadrupole moment Q (Stone, IAEA, INDC(NDS)-0833, 2021). A site's number counts its element's sites in the structure's order."], "structure": {"cell": {"a": 10.981, "c": 4.679}, "sites": [["La", "1a", 0, 0, 0], ["La", "3g", 0.5, 0, 0.5], ["La", "6l", 0.2097, 0.4194, 0], ["Si", "2d", "1/3", "2/3", 0.5], ["Si", "6k", 0.2173, 0, 0.5], ["O", "3f", 0.5, 0, 0]], "relaxed_in": "r²SCAN", "starting_structure": "a measured one from the Crystallography Open Database"}, "values": {"sites": {"La1": {"Vzz_1e21_V_per_m2": -1.88, "asymmetry": 0.0, "Vzz_axis": "along c", "isotope": "139La", "quadrupole_coupling_size_MHz": 9.37, "highest_NQR_line_MHz": 2.01}, "La2": {"Vzz_1e21_V_per_m2": -21.9, "asymmetry": 0.27, "Vzz_axis": "along c (towards a neighbouring O)", "isotope": "139La", "quadrupole_coupling_size_MHz": 109, "highest_NQR_line_MHz": 23.2}, "La3": {"Vzz_1e21_V_per_m2": 6.23, "asymmetry": 0.49, "Vzz_axis": "at right angles to c", "isotope": "139La", "quadrupole_coupling_size_MHz": 31.0, "highest_NQR_line_MHz": 6.48}, "Si1": {"Vzz_1e21_V_per_m2": 0.32, "asymmetry": 0.0}, "Si2": {"Vzz_1e21_V_per_m2": 2.04, "asymmetry": 0.26}, "O": {"Vzz_1e21_V_per_m2": -6.52, "asymmetry": 0.06, "isotope": "17O", "quadrupole_coupling_size_MHz": 4.04, "highest_NQR_line_MHz": 1.21}}}, "ground_state": {"method": "r²SCAN", "program": "dft", "energy_above_hull_meV_per_atom": 8, "magnetic_order": "none"}, "notes_on_the_results": {"notes": ["At Si1, Si2 and O, a coarser mesh of k-points may change the gradient by up to a quarter, or by 0.04 × 10²¹ V/m² where it is small."]}, "run_times": {"this_property": ["r²SCAN single point with electric field gradients, 2 runs (21 atoms): 11 s (275 k-points) and 15 s (504 k-points) on 16 vCPUs (AMD EPYC)."]}}